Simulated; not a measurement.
{"formula": "MnPd3Al", "space_group": "Cmcm", "property": "Bader charges", "method": {"name": "r²SCAN, with Bader's analysis of the density", "program": "our DFT code", "known_error": "In our tests on over 100 crystals, our DFT code's and VASP's mean charges of an element differed by 0.01 e in the median, and by about 0.3 e at most, in perchlorates, where our DFT code's match a calculation with all the electrons."}, "notes": ["Sites are numbered by element in the order of the structure's list, and are given only where an element's atoms differ by 0.05 e or more.", "A Bader charge is not an oxidation state: in a salt it's usually smaller, and in an alloy it also counts how the atoms share the space.", "Our own script averages the atoms' charges, and gives any maximum of the density on a bond between two like atoms of a non-metal or metalloid to those atoms.", "Electrons between the atoms, as in an electride, count as an atom's unless the density has a maximum there.", "The remaining notes are on the crystal's structure and ground state.", "r²SCAN can give a metal moments that are too large, or that the real one lacks, and can choose the wrong order."], "caution": "The crystal's structure or ground state is in some doubt; see the notes after the results.", "values": {"mean_charges_e": {"Mn": 0.91, "Pd": -0.9, "Al": 1.79}, "charges_of_unlike_sites_e": {"Pd1": -0.79, "Pd2": -1.13, "Pd3": -0.78}, "mean_basin_volumes_Å3": {"Mn": 10.5, "Pd": 18.6, "Al": 6.8}}, "structure": {"cell": {"a": 4.288, "b": 15.927, "c": 4.274}, "sites": [["Mn", "4c", 0, 0.15, 0.25], ["Pd", "4c", 0, 0.5591, 0.25], ["Pd", "4c", 0, 0.7498, 0.25], ["Pd", "4c", 0, 0.9415, 0.25], ["Al", "4c", 0, 0.3522, 0.25]], "relaxed_in": "r²SCAN", "starting_structure": "a calculated one from the Alexandria database"}, "ground_state": {"method": "r²SCAN", "program": "our DFT code", "energy_above_hull_meV_per_atom": 60, "magnetic_order": "antiferromagnetic"}, "notes_on_the_results": {"notes": ["The remaining notes are on the crystal's structure and ground state.", "A non-collinear magnetic order, of which none was calculated, is likely to be lower.", "In its magnetic order, a distortion shifts atoms by up to 0.01 Å, which is averaged out in the structure that is given."]}, "run_times": {"this_property": ["Our DFT code, r²SCAN single point with Bader charges (20 atoms, 288 k-points, spin-polarised): 1.9 min on 16 vCPUs (AMD EPYC)."]}}